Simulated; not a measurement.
{"formula": "BaCu2GeS4", "space_group": "P3_121", "property": "electric field gradients and quadrupole couplings", "method": {"name": "r²SCAN", "program": "dft", "known_error": "In our tests on 74 crystals, 83 quadrupole couplings of various elements lay typically 10% from the measured ones, and within 25% four times in five, though small ones can be far off."}, "notes": ["The gradients are for atoms at rest. Vzz is the tensor's principal value of largest size. A coupling is the size of eQVzz/h, for the isotope's tabulated quadrupole moment Q (Stone, IAEA, INDC(NDS)-0833, 2021). A site's number counts its element's sites in the structure's order.", "The remaining notes are on the crystal's structure and ground state.", "A measured crystal that otherwise matches it is reported with a distortion to a lower symmetry, which the calculated one lacks.", "r²SCAN puts Cu's and Ag's filled d levels too high, so such a compound's gap is typically 0.6 to 1.1 eV too narrow, and can close."], "structure": {"cell": {"a": 6.229, "c": 15.446}, "sites": [["Ba", "3a", 0.4318, 0, "1/3"], ["Cu", "6c", 0.0684, 0.4218, 0.4221], ["Ge", "3b", 0.2886, 0, "5/6"], ["S", "6c", 0.0461, 0.5306, 0.0528], ["S", "6c", 0.0944, 0.7632, 0.498]], "relaxed_in": "r²SCAN", "starting_structure": "a measured one from the Crystallography Open Database"}, "values": {"sites": {"Ba": {"Vzz_1e21_V_per_m2": 7.34, "asymmetry": 0.47, "isotope": "137Ba", "quadrupole_coupling_size_MHz": 41.9, "highest_NQR_line_MHz": 21.7}, "Cu": {"Vzz_1e21_V_per_m2": -1.93, "asymmetry": 0.45, "Vzz_axis": "towards a neighbouring S", "isotope": "63Cu", "quadrupole_coupling_size_MHz": 10.3, "highest_NQR_line_MHz": 5.3}, "Ge": {"Vzz_1e21_V_per_m2": 1.9, "asymmetry": 0.56, "isotope": "73Ge", "quadrupole_coupling_size_MHz": 9.0, "highest_NQR_line_MHz": 1.46}, "S1": {"Vzz_1e21_V_per_m2": 13.4, "asymmetry": 0.69, "isotope": "33S", "quadrupole_coupling_size_MHz": 22.4, "highest_NQR_line_MHz": 12.1}, "S2": {"Vzz_1e21_V_per_m2": 13.0, "asymmetry": 0.78, "isotope": "33S", "quadrupole_coupling_size_MHz": 21.8, "highest_NQR_line_MHz": 12.0}}}, "ground_state": {"method": "r²SCAN", "program": "dft", "energy_above_hull_meV_per_atom": 0, "magnetic_order": "none"}, "notes_on_the_results": {"notes": ["By Löwdin's projections, Cu's d orbitals hold 9.80 electrons, and dxy + dx²−y² − (dxz + dyz)/2 − dz² is +0.02, with z along the axis of Vzz. These counts move charge from anions to cations, so they compare only between sites with like neighbours, and to about 0.03 electron. A positive imbalance makes Vzz more positive, but uneven p orbitals, which aren't counted, often outweigh it.", "The remaining notes are on the crystal's structure and ground state.", "The crystal's relaxation began in space group P3_1 with 24 atoms in the primitive cell, and ended within 0.03 Å of the higher symmetry of space group P3_121."]}, "run_times": {"this_property": ["r²SCAN single point with electric field gradients (24 atoms, 72 k-points): 37 s on 4 vCPUs (AMD EPYC).", "r²SCAN single point (24 atoms, 72 k-points): 59 s on 4 vCPUs (AMD EPYC).", "Together these used 6.4 vCPU-minutes."]}}